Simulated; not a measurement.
{"formula": "Ba2RhRuO6", "space_group": "C2/m", "property": "orbital make-up of the electronic states", "method": {"name": "r²SCAN, with Löwdin's projections of the states", "program": "our DFT code", "known_error": "In our tests on 61 crystals, our DFT code and VASP agreed within 0.05 eV on a centre and 1 point on a share nine times in ten, but another choice of orbitals often changes a share by 10 to 60% of itself, and typically moves a centre by 0.1 eV, or by 0.3 for an early metal's d and 0.7 for a metal's p."}, "notes": ["Our DFT code projects the states on free atoms' orbitals, made orthogonal by Löwdin's method, and our own script averages over energy, so counts and shares are approximate.", "A shell's centre is the mean energy of the middle 80% of its filled states, over all its element's atoms, and its marks are the means around their 10% and 90% points. Its count includes its share of the bonds, so a formally empty shell has one too.", "What a shell has below the lowest energy that is counted, as in the 2s bands of N, O and F, is left out, so its count can be short.", "Energies are from the valence-band top, and states are counted down to −12 eV, or −17 for Ba 5p. A shell may have gaps between its marks, so its centre is a mean and needn't be a level. Weight in a distant band can pull a mark far out, and the centre too.", "The shares of the highest filled and the lowest empty state are means over any states that are degenerate with them. Those within 0.3 eV can differ, since a flatter band nearby can outweigh that state.", "The rest of the states lies in shells that aren't named, such as most elements' outer s, or in no orbital, as between the atoms. Most metals' empty p shells aren't projected on, so their neighbours' counts and shares take in part of that weight.", "The empty d shell of Ba is projected on for the shares, and not for the counts.", "The d shell of Ba is wide enough to take in part of the neighbours' states, so its weight in the filled states can be too high.", "These states are calculated without spin–orbit coupling, which would split Ba 5p.", "The remaining notes are on the crystal's structure and ground state.", "r²SCAN can choose the wrong magnetic order, or give one to a crystal that really has none."], "caution": "The crystal's structure or ground state is in some doubt; see the notes after the results.", "values": {"filled_shells": {"Ba 5p": {"electrons_per_atom": 5.9, "centre_eV": -11.87, "lower_mark_eV": -12.3, "upper_mark_eV": -10.5}, "Rh 4d": {"electrons_per_atom": 7.2, "centre_eV": -3.17, "lower_mark_eV": -6.3, "upper_mark_eV": -0.5}, "Ru 4d": {"electrons_per_atom": 5.7, "centre_eV": -4.57, "lower_mark_eV": -6.9, "upper_mark_eV": -0.8}, "O 2p": {"electrons_per_atom": 5.0, "centre_eV": -3.73, "lower_mark_eV": -6.3, "upper_mark_eV": -1.3}}, "shares_within_0.3_eV_of_the_valence_band_top_percent": {"O 2p": 42, "Rh 4d": 35, "Ru 4d": 17, "Ba 5d": 2, "the rest": 2}, "shares_within_0.3_eV_of_the_conduction_band_bottom_percent": {"Ru 4d": 50, "O 2p": 34, "Rh 4d": 11, "Ba 5d": 3, "the rest": 2}, "shares_of_the_highest_filled_state_percent": {"O 2p": 47, "Rh 4d": 29, "Ru 4d": 19, "Ba 5d": 2, "the rest": 3}, "shares_of_the_lowest_empty_state_percent": {"Ru 4d": 57, "O 2p": 27, "Rh 4d": 10, "Ba 5d": 4, "the rest": 3}}, "structure": {"cell": {"a": 9.966, "b": 5.74, "c": 10.118, "beta": 108.07}, "sites": [["Ba", "4i", 0.1202, 0, 0.3739], ["Ba", "4i", 0.294, 0, 0.8664], ["Rh", "4i", 0.4035, 0, 0.2304], ["Ru", "2a", 0, 0, 0], ["Ru", "2d", 0, 0.5, 0.5], ["O", "4i", 0.188, 0, 0.141], ["O", "4i", 0.396, 0, 0.6382], ["O", "8j", 0.0637, 0.2406, 0.8954], ["O", "8j", 0.1209, 0.2697, 0.6271]], "relaxed_in": "r²SCAN", "starting_structure": "a calculated one from the Alexandria database"}, "ground_state": {"method": "r²SCAN", "program": "our DFT code", "energy_above_hull_meV_per_atom": 0, "magnetic_order": "ferrimagnetic"}, "notes_on_the_results": {"notes": ["The highest energy at which Ba 5p holds most of the states is −11.41 eV, and the next band begins 3.90 eV above that.", "The remaining notes are on the crystal's structure and ground state.", "The crystal's relaxation began in space group R-3m with 20 atoms in the primitive cell, and didn't keep that symmetry.", "Without a U, the gap in r²SCAN of a compound with moments on an open d shell can be several times too narrow.", "The ground state leaves out spin–orbit coupling, which is strong on Ru, and can change or remove the moments, and with them the order and any gap."]}, "run_times": {"this_property": ["Our DFT code, r²SCAN single point with density of states, 2 runs (40 atoms, 45 k-points, 360-point k-mesh for the density of states, spin-polarised): 6.3 to 6.4 min each on 16 vCPUs (AMD EPYC).", "Of these, the runs added for the analysis of the shells (methods run: r²SCAN) used 1.7 vCPU-hours.", "Of these, the runs added for the analysis of the band edges (methods run: r²SCAN) used 1.7 vCPU-hours.", "A calculation may also rest on runs that weren't added for it."]}}